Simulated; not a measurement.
{"formula": "Ba2B5O9Cl", "space_group": "Pnn2", "property": "spin–orbit splittings at the band edges", "method": {"name": "r²SCAN with spin–orbit coupling", "program": "dft", "known_error": "In our tests on 11 semiconductors with no atom heavier than tellurium, r²SCAN's split-off energies were typically 5% under the measured ones (in Carrier and Wei, arXiv:cond-mat/0403409), while its gaps are usually too narrow, and its spin splittings have had only one test against measurement (Sakano et al., arXiv:1205.3005)."}, "notes": ["The bands, and so the gap, were made self-consistent with spin–orbit coupling, with no atom moved.", "Coordinates of k are in the reciprocal axes of the conventional cell.", "The remaining notes are on the crystal's structure and ground state.", "The gap in r²SCAN is typically 20 to 30% too narrow, by our tests."], "structure": {"cell": {"a": 11.67, "b": 11.603, "c": 6.686}, "sites": [["Ba", "4c", 0.0198, 0.2307, 0], ["Ba", "4c", 0.2445, 0.5436, 0.1541], ["B", "4c", 0.0436, 0.7264, 0.4682], ["B", "4c", 0.1807, 0.2986, 0.5033], ["B", "4c", 0.2134, 0.7149, 0.6836], ["B", "4c", 0.2289, 0.8136, 0.349], ["B", "4c", 0.249, 0.9894, 0.1342], ["O", "4c", 0.0685, 0.2732, 0.4126], ["O", "4c", 0.0859, 0.7074, 0.6547], ["O", "4c", 0.1205, 0.7488, 0.314], ["O", "4c", 0.1826, 0.2667, 0.7165], ["O", "4c", 0.2029, 0.4245, 0.4849], ["O", "4c", 0.2092, 0.9378, 0.3045], ["O", "4c", 0.2308, 0.7314, 0.8964], ["O", "4c", 0.2327, 0.1052, 0.1015], ["O", "4c", 0.2389, 0.3074, 0.06], ["Cl", "2a", 0, 0, 0.77], ["Cl", "2b", 0, 0.5, 0.0053]], "relaxed_in": "r²SCAN", "starting_structure": "a measured one from the Crystallography Open Database"}, "values": {"r²SCAN_gap_without_the_coupling_eV": 5.86, "r²SCAN_gap_with_the_coupling_eV": 5.86, "valence_top_at": "near k = (0.33, 0.5, 0.5)", "conduction_bottom_at": "Γ", "valence_spin_splitting_meV": 2, "valence_spin_splitting_coefficient_α_eV_Å": "under 0.05", "conduction_spin_splitting_meV": 0, "conduction_spin_splitting_coefficient_α_eV_Å": "under 0.05"}, "measured": ["Measured: optical gap 6.56 eV (powder, 300 K, UV-vis-NIR diffuse reflectance)."], "ground_state": {"method": "r²SCAN", "program": "dft", "energy_above_hull_meV_per_atom": 0, "magnetic_order": "none"}, "notes_on_the_results": {"notes": ["Without the coupling, neither edge is a threefold level that lies clear of the other bands, so no split-off energy is given.", "Spins at the valence edge: the band's two branches lie 2.4 meV apart. The edge lies 0.090 Å⁻¹ from the zone-boundary point k = (0.5, 0.5, 0.5), where time reversal makes them meet, and 1.9 meV higher than the band there. Near that point they have no splitting that is linear in k, or one with a coefficient under 0.05 eV Å. The fit gives about 0.013, which is too small to be resolved here.", "Spins at the conduction edge: the band's two branches lie within 1 meV of each other. Near Γ they have no splitting that is linear in k, or one with a coefficient under 0.05 eV Å. The fit gives about 0.011, which is too small to be resolved here."]}, "run_times": {"this_property": ["r²SCAN+SOC single point with band energies (68 atoms, 12 k-points, with a search for the band edges over many further k-points): 7.8 min on 16 vCPUs (AMD EPYC)."]}}